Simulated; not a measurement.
{"formula": "Cs2Pd3ScF12", "space_group": "R-3m", "property": "relaxed structure and formation energy", "method": {"name": "r²SCAN", "program": "dft", "known_error": "On oxides and halides in our tests, it missed measured formation enthalpies by 0.07 eV per atom and volumes by 1% on average. Its competing phases and elements may have used any of our builds. Put on one zero, their energies agreed within 0.13 meV per atom in nine of ten, but about one magnetic run in fifty ended in another state."}, "notes": ["The hull is built from a list of measured and predicted phases of these elements, in the same method. Most of those were relaxed by a learned potential and then loosely by DFT, which in a few left the potential's cell as it was.", "In our tests the cohesive energies of 22 transition metals missed by 0.4 eV per atom on average, and a compound carries its elements' errors in proportion.", "A label such as F1 counts that element's sites, in the structure's order.", "The formation energy is relative to bcc Cs, fcc Pd (ferromagnetic in r²SCAN, unlike the real metal; the moments lower that metal by about 10 meV per Pd atom), hcp Sc (ferromagnetic in r²SCAN, unlike the real metal; the moments lower that metal by about 40 meV per Sc atom) and F₂ molecules.", "Our list of phases has no other structure of this formula, so none was compared.", "Without a U, r²SCAN can turn an insulating oxide or halide with moments into a metal.", "r²SCAN can give a metal moments that are too large, or that the real one lacks, and can choose the wrong order."], "caution": "Some of these results are doubtful; see the notes after them.", "structure": {"cell": {"a": 7.543, "c": 19.295}, "sites": [["Cs", "6c", 0, 0, 0.3723], ["Pd", "9d", 0.5, 0, 0.5], ["Sc", "3a", 0, 0, 0], ["F", "18h", 0.1284, 0.8716, 0.9428], ["F", "18h", 0.1335, 0.8665, 0.1962]], "relaxed_in": "r²SCAN", "before_relaxation": {"source": "a calculated one from the Alexandria database", "space_group": "R-3m", "cell": {"a": 7.657, "c": 19.554}, "sites": [["Cs", "6c", 0, 0, 0.3729], ["Pd", "9d", 0.5, 0, 0.5], ["Sc", "3a", 0, 0, 0], ["F", "18h", 0.128, 0.872, 0.943], ["F", "18h", 0.1338, 0.8662, 0.1962]]}}, "values": {"formation_energy_eV_per_atom": -2.46, "energy_above_hull_meV_per_atom": 29, "cohesive_energy_eV_per_atom": 4.03, "band_gap_eV": 0.0, "states_at_fermi_level_per_eV_per_atom": 0.014, "unenhanced_sommerfeld_coefficient_mJ_per_K2_per_mol_of_atoms": 0.03, "density_g_per_cm3": 4.5, "volume_Å3_per_atom": 17.61, "magnetic_order": "antiferromagnetic", "kind_of_order_is_decided_in_this_method": true, "net_moment_μB_per_formula_unit": 0.0, "dimensions_of_bonding": 3, "is_polar": false, "nearest_neighbours_Å": {"Sc–F": 2.01, "Pd–F": 2.08, "Cs–F": 3.23}, "neighbours": {"Cs": "6 F (3 at 3.23 and 3 at 3.26 Å) [CsF₆ octahedron; 9 more F at 3.82 Å]", "Pd": "6 F (4 at 2.08 and 2 at 2.17 Å) [PdF₆ octahedron, angles 83 to 97°]", "Sc": "6 F at 2.01 Å [ScF₆ octahedron]", "F1": "1 Sc at 2.01 Å, 1 Pd at 2.17 Å (Sc–F–Pd 137°) and 1 Cs at 3.26 Å", "F2": "2 Pd at 2.08 Å (131° apart) and 1 Cs at 3.23 Å"}, "shortest_distances_of_other_pairs_Å": {"Pd–Pd": 3.77, "Pd–Sc": 3.88}, "lowest_mixture_of_other_formulas": [{"formula": "CsPd2F5", "space_group": "Imma", "share_of_atoms": 0.296, "formation_energy_eV_per_atom": -1.878, "structure_is_from": "the Materials Project"}, {"formula": "CsSc3F10", "space_group": "Pmma", "share_of_atoms": 0.259, "formation_energy_eV_per_atom": -4.124, "structure_is_from": "the Materials Project"}, {"formula": "Cs2PdF6", "space_group": "Fm-3m", "share_of_atoms": 0.25, "formation_energy_eV_per_atom": -2.358, "structure_is_from": "the Materials Project"}, {"formula": "PdF2", "space_group": "Pa-3", "share_of_atoms": 0.194, "formation_energy_eV_per_atom": -1.412, "structure_is_from": "the Materials Project"}], "energy_above_that_mixture_meV_per_atom": 29}, "notes_on_the_results": {"notes": ["DFT reaches this structure both by itself and after a learned potential has taken the relaxation's first steps. No distortion of lower symmetry was looked for, except any that an order of spins or orbitals brings, so the crystal may be unstable against one.", "The states at the Fermi level are averaged over about 0.1 eV. The mesh of k-points doesn't resolve so few, so they and the Sommerfeld coefficient are only rough.", "Through its 6 F, Pd shares corners with 4 Pd (Pd–F–Pd 131°) and 2 Sc. Through its 6 F, Sc shares corners with 6 Pd. That count leaves out Cs.", "The PdF₂ in the mixture lies 2 meV per atom below its usual form, which is in space group P4_2/mnm (COD 2310524).", "Any gap is under 0.05 eV, as the valence and conduction bands touch or nearly do. They are at most 0.02 eV apart."]}, "run_times": {"relaxation_and_ground_state": ["The learned potential PET-MAD, first guess at the structure, which DFT may not use (18 atoms): 20 s on 4 vCPUs (Intel Xeon).", "r²SCAN single point, 5 runs (18 atoms): from 12 s (50 k-points, light settings) to 22 s (4×4×4 k-mesh, spin-polarised, light settings) on 4 vCPUs (Intel Xeon), summing to 95 s.", "r²SCAN single point, 11 runs (spin-polarised): from 5 s (36 atoms, 25 k-points, light settings) to 64 s (72 atoms, 16 k-points, light settings) on 16 vCPUs, summing to 5.1 min.", "r²SCAN relaxation, 2 runs (18 atoms, spin-polarised): 8 s (4×4×4 k-mesh, 5 steps) and 24 s (5×5×5 k-mesh, 7 steps) on 16 vCPUs.", "r²SCAN single point with band energies, 3 runs (36 atoms, 64 k-points, spin-polarised): from 47 s (bands at 17 k-points) to 1.7 min (bands at 40 k-points) on 16 vCPUs (Intel Xeon), summing to 3.3 min.", "Together these used 2.5 vCPU-hours."]}}